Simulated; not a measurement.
{"formula": "C10H14LiN5O3", "space_group": "P-1", "property": "relaxed structure and formation energy", "method": {"name": "r²SCAN+rVV10", "program": "dft", "known_error": "On molecular and organic crystals with hydrogen in our tests, none with a Hubbard U, it put 14 formation energies 0.1 eV per atom below their measured enthalpies, and made volumes 5% too small, on average. Its competing phases and elements may have used any of our builds. Put on one zero, their energies agreed within 0.13 meV per atom in nine of ten, but about one magnetic run in fifty ended in another state."}, "notes": ["The hull is built from a list of measured and predicted phases of these elements, in the same method. Most of those were relaxed by a learned potential and then loosely by DFT, which in a few left the potential's cell as it was.", "The formation energy leaves out zero-point energy, which matters with so much hydrogen.", "The cohesive energy is relative to free atoms, and not to free molecules.", "An organic compound can lie far above the hull and still keep, since its bonds change only over high barriers.", "The groups are judged by their atoms' distances, and leave out bonds to metals.", "A label such as C1 counts that element's sites, in the structure's order.", "The formation energy is relative to bcc Li, graphite, O₂ molecules, N₂ molecules and H₂ molecules.", "Our list of phases has no other structure of this formula, so none was compared.", "In a crystal of molecules, the gap in r²SCAN+rVV10 was typically 35 to 45% narrower than by G₀W₀ in our tests."], "values": {"formation_energy_eV_per_atom": -0.19, "energy_above_hull_meV_per_atom": 320, "cohesive_energy_eV_per_atom": 4.55, "band_gap_eV": 3.79, "gap_is_direct": true, "least_direct_gap_eV": 3.79, "density_g_per_cm3": 1.33, "volume_Å3_per_atom": 9.79, "magnetic_order": "none", "covalent_groups_of_non_metals_per_formula_unit": {"C6H14O3": 1, "C4N5": 1}, "dimensions_of_bonding": 0, "is_polar": false, "nearest_neighbours_Å": {"C–H": 1.09, "C–N": 1.16, "N–N": 1.32, "C–O": 1.42, "Li–O": 2.04}, "neighbours": {"Li": "3 O (1 at 2.04, 1 at 2.07 and 1 at 2.08 Å) and 2 N at 2.08 and 2.11 Å [1 more N at 2.82 Å]", "C1, C4, C6 and C8": "2 H at 1.09 to 1.10 Å (108 to 109° apart), 1 O at 1.42 to 1.43 Å and 1 C at 1.50 Å (O–C–C 107°)", "C2 and C3": "1 N at 1.35 Å and 2 C at 1.40 to 1.41 Å", "C5 and C7": "1 N at 1.16 Å and 1 C at 1.41 Å (N–C–C 176 to 178°)", "C9 and C10": "3 H at 1.09 to 1.10 Å and 1 O at 1.42 to 1.43 Å", "O1, O2 and O3": "2 C at 1.42 to 1.43 Å (111 to 113° apart) and 1 Li at 2.04 to 2.08 Å", "N1": "2 N at 1.32 and 1.33 Å (112° apart) and 1 Li at 2.11 Å", "N2": "1 N at 1.32 Å and 1 C at 1.35 Å (N–N–C 107°)", "N3": "1 N at 1.33 Å, 1 C at 1.35 Å (N–N–C 107°) and 1 Li at 2.08 Å", "N4 and N5": "1 C at 1.16 Å", "H1, H2, H3, H4, H5, H6, H7, H8, H9, H10, H11, H12, H13 and H14": "1 C at 1.09 to 1.10 Å"}, "shortest_distances_of_other_pairs_Å": {"Li–Li": 3.99}, "lowest_mixture_of_other_formulas": [{"formula": "NH3", "space_group": "P2_13", "share_of_atoms": 0.364, "formation_energy_eV_per_atom": -0.365, "structure_is_from": "the Materials Project"}, {"formula": "C", "share_of_atoms": 0.258}, {"formula": "NH4CH2O2N", "space_group": "Ibam", "share_of_atoms": 0.25, "formation_energy_eV_per_atom": -0.731, "structure_is_from": "the Materials Project"}, {"formula": "Li2CO3", "space_group": "C2/c", "share_of_atoms": 0.091, "formation_energy_eV_per_atom": -2.05, "structure_is_from": "the Materials Project"}, {"formula": "C3H6N6", "space_group": "P2_1/c", "share_of_atoms": 0.038, "formation_energy_eV_per_atom": -0.23}], "energy_above_that_mixture_meV_per_atom": 320}, "structure": {"cell": {"a": 9.163, "b": 9.127, "c": 9.356, "alpha": 106.6, "beta": 111.23, "gamma": 103.66}, "sites": [["Li", "2i", 0.0402, 0.2899, 0.467], ["C", "2i", 0.0659, 0.0298, 0.8062], ["C", "2i", 0.1561, 0.5919, 0.217], ["C", "2i", 0.1766, 0.4654, 0.2694], ["C", "2i", 0.2088, 0.9699, 0.8483], ["C", "2i", 0.2236, 0.656, 0.1247], ["C", "2i", 0.2195, 0.0696, 0.4033], ["C", "2i", 0.2714, 0.3698, 0.2412], ["C", "2i", 0.3404, 0.2191, 0.5642], ["C", "2i", 0.3454, 0.3916, 0.8095], ["C", "2i", 0.3479, 0.8343, 0.722], ["O", "2i", 0.0846, 0.1111, 0.3143], ["O", "2i", 0.2055, 0.8812, 0.6933], ["O", "2i", 0.2423, 0.2736, 0.6399], ["N", "2i", 0.0234, 0.5676, 0.3614], ["N", "2i", 0.0589, 0.6518, 0.2765], ["N", "2i", 0.0916, 0.4542, 0.3598], ["N", "2i", 0.2836, 0.7104, 0.0522], ["N", "2i", 0.3546, 0.2977, 0.2171], ["H", "2i", 0.0548, 0.0891, 0.9195], ["H", "2i", 0.0867, 0.1187, 0.7513], ["H", "2i", 0.1691, 0.9663, 0.4316], ["H", "2i", 0.1957, 0.8882, 0.9127], ["H", "2i", 0.2609, 0.4224, 0.859], ["H", "2i", 0.2837, 0.0337, 0.328], ["H", "2i", 0.3295, 0.0757, 0.9305], ["H", "2i", 0.3412, 0.7729, 0.6002], ["H", "2i", 0.3459, 0.7495, 0.7842], ["H", "2i", 0.4094, 0.3193, 0.5423], ["H", "2i", 0.4217, 0.3385, 0.883], ["H", "2i", 0.4291, 0.5033, 0.8156], ["H", "2i", 0.4321, 0.1845, 0.6472], ["H", "2i", 0.4658, 0.9437, 0.7999]], "relaxed_in": "r²SCAN+rVV10", "before_relaxation": {"source": "a measured one from the Crystallography Open Database", "space_group": "P-1", "cell": {"a": 9.188, "b": 9.271, "c": 9.672, "alpha": 104.99, "beta": 111.4, "gamma": 103.68}, "sites": [["Li", "2i", 0.0327, 0.294, 0.4637], ["C", "2i", 0.0614, 0.0214, 0.7834], ["C", "2i", 0.1578, 0.5959, 0.2225], ["C", "2i", 0.1686, 0.4652, 0.2652], ["C", "2i", 0.2064, 0.9667, 0.8376], ["C", "2i", 0.2204, 0.6564, 0.1258], ["C", "2i", 0.2216, 0.0818, 0.4213], ["C", "2i", 0.2461, 0.3565, 0.2212], ["C", "2i", 0.3412, 0.2328, 0.5661], ["C", "2i", 0.3465, 0.4074, 0.7974], ["C", "2i", 0.3578, 0.8357, 0.735], ["O", "2i", 0.0833, 0.1184, 0.3311], ["O", "2i", 0.2104, 0.8752, 0.696], ["O", "2i", 0.2442, 0.289, 0.6383], ["N", "2i", 0.0402, 0.5818, 0.3758], ["N", "2i", 0.0768, 0.6662, 0.2927], ["N", "2i", 0.0939, 0.4586, 0.3616], ["N", "2i", 0.2744, 0.7051, 0.0505], ["N", "2i", 0.3129, 0.2757, 0.1837], ["H", "2i", 0.0423, 0.0765, 0.8721], ["H", "2i", 0.0813, 0.0935, 0.7296], ["H", "2i", 0.1765, 0.9932, 0.4545], ["H", "2i", 0.1915, 0.8994, 0.8984], ["H", "2i", 0.2687, 0.4376, 0.8366], ["H", "2i", 0.2813, 0.0486, 0.3576], ["H", "2i", 0.3127, 0.061, 0.9023], ["H", "2i", 0.347, 0.771, 0.6276], ["H", "2i", 0.361, 0.775, 0.8053], ["H", "2i", 0.4002, 0.3156, 0.5369], ["H", "2i", 0.419, 0.359, 0.8644], ["H", "2i", 0.422, 0.5, 0.7934], ["H", "2i", 0.4306, 0.2106, 0.6435], ["H", "2i", 0.459, 0.93, 0.7932]]}}, "measured": ["Measured at 110 K: a = 9.188 Å, b = 9.271 Å, c = 9.672 Å, α = 104.99°, β = 111.40° and γ = 103.68° (McOwen et al., The Journal of Physical Chemistry C, 2014; COD 1514244). The relaxed volume is 6.2% smaller. In the measured cell, the relaxed fractional coordinates put the farthest atom 0.41 Å from its measured place."], "notes_on_the_results": {"notes": ["DFT reaches this structure both by itself and after a learned potential has taken the relaxation's first steps. No distortion of lower symmetry was looked for, except any that an order of spins or orbitals brings, so the crystal may be unstable against one.", "Its volume ends 6% smaller than in the measured structure from which it began. The calculation leaves out thermal and zero-point expansion.", "The strongest bonds, judged by their lengths, form separate Li₂C₂₀O₆N₁₀H₂₈ groups, and the shortest contact between those is H–H at 2.42 Å. Between atoms other than H it is C–N at 3.17 Å.", "No moments survive from a start with parallel spins.", "The band gap is direct, at the zone-boundary point k = (0, 0, 0.5). The conduction bands are as low at the zone-boundary point k = (0.5, 0, 0), to within 0.01 eV. Here k is in the reciprocal axes of the conventional cell."]}, "run_times": {"relaxation_and_ground_state": ["The learned potential PET-MAD, first guess at the structure, which DFT may not use (66 atoms): 56 s on 4 vCPUs (Intel Xeon).", "r²SCAN+rVV10 single point, 2 runs (66 atoms, 18 k-points, spin-polarised): 14 to 15 s each on 16 vCPUs (AMD EPYC).", "r²SCAN+rVV10 relaxation, 4 runs (66 atoms): from 12 s (18 k-points, 2 steps) to 43 s (18 k-points, 17 steps) on 16 vCPUs (AMD EPYC), summing to 1.7 min.", "r²SCAN+rVV10 single point with band energies, 2 runs (66 atoms, 18 k-points): 14 s (bands at 22 k-points) and 21 s (bands at 76 k-points) on 16 vCPUs.", "Together these used 47 vCPU-minutes."]}}